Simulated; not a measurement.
{"formula": "V7Al45", "space_group": "C2/m", "property": "surface energy and work function", "of": {"face": "(0 0 1)", "termination": "half a plane of Al, with Al at 0.10 Å and Al at 0.61 Å beneath it as cut"}, "method": {"name": "r²SCAN on a slab", "program": "dft", "known_error": "In our r²SCAN tests, work functions were 0.2 eV too low on average and up to 0.7 (37 faces of 16 crystals), and five elements' mean surface energies within 21% of measurement; compounds' are untested."}, "notes": ["The surface stress is rough: in our test on one face of a metal, it went from 0.8 to 1.9 N/m with the mesh and the thickness.", "The cut leaves half of one plane on each side, and a face that ends in a whole plane can have very different values.", "The cut breaks 35.8 Al–Al (2.59 to 2.91 Å) and 20.5 V–Al (2.55 to 2.84 Å) bonds per nm², for the two new faces together.", "The slab is bare and stoichiometric. A learned potential (PET-OMat) chose its cut and starting positions, from which r²SCAN relaxed it. A reconstruction may have been missed, and no other thickness was tried."], "structure": {"cell": {"a": 20.714, "b": 7.551, "c": 11.014, "beta": 107.03}, "sites": [["V", "2a", 0, 0, 0], ["V", "4i", 0.2511, 0, 0.2402], ["V", "8j", 0.0856, 0.3307, 0.4185], ["Al", "2d", 0, 0.5, 0.5], ["Al", "4i", 0.0823, 0, 0.4417], ["Al", "4i", 0.0894, 0, 0.8474], ["Al", "4i", 0.1288, 0, 0.1135], ["Al", "4i", 0.2246, 0, 0.9934], ["Al", "4i", 0.2926, 0, 0.5099], ["Al", "4i", 0.375, 0, 0.3628], ["Al", "4i", 0.385, 0, 0.7731], ["Al", "4i", 0.4787, 0, 0.2434], ["Al", "8j", 0.0361, 0.1864, 0.2054], ["Al", "8j", 0.0452, 0.1944, 0.6229], ["Al", "8j", 0.0686, 0.3162, 0.9896], ["Al", "8j", 0.1645, 0.3064, 0.8548], ["Al", "8j", 0.1801, 0.1853, 0.3507], ["Al", "8j", 0.1899, 0.1867, 0.6195], ["Al", "8j", 0.2056, 0.3135, 0.1321]], "relaxed_in": "r²SCAN", "starting_structure": "a calculated one from the Materials Project", "slab": {"atoms": 104, "thickness_A": 10.5, "surface_cell": {"a": 11.02, "b": 15.1, "gamma": 110.0}}}, "values": {"surface_energy_J_per_m2": 1.52, "work_function_eV": 4.19, "tensile_surface_stress_averaged_over_directions_N_per_m": 2.0, "outer_atoms_move_out_from_slab_middle_A": {"Al": 0.13}}, "ground_state": {"method": "r²SCAN", "program": "dft", "energy_above_hull_meV_per_atom": 17, "magnetic_order": "none"}, "notes_on_the_results": {"notes": ["Another cut of this face gives 1.47 J/m², as the mean of its two sides.", "Another cut of this face gives 1.46 J/m², as the mean of its two sides."]}, "run_times": {"this_property": ["The learned potential PET-OMat, first guess at the structure, which DFT may not use (52 atoms): 11 s on 4 vCPUs (AMD EPYC).", "The learned potential PET-OMat, screening and relaxations of candidate slabs, 4 runs: from 94 s (at most 112 atoms, 1 face) to 6.2 min (at most 112 atoms, 8 faces) on 16 vCPUs (AMD EPYC), summing to 15 min.", "r²SCAN relaxation in a fixed cell, 8 runs (cell with vacuum): from 4.0 min (52 atoms, 25 k-points, 6 steps) to 16 min (104 atoms, 20 k-points, 5 steps) on 16 vCPUs, summing to 82 min.", "r²SCAN single point, 12 runs: from 64 s (52 atoms, 64 k-points, cell with vacuum) to 14 min (104 atoms, 140 k-points) on 16 vCPUs, summing to 52 min.", "Together these used 40 vCPU-hours.", "These runs were for 8 cuts of its faces together."]}}